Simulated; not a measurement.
{"formula": "Mo3Al", "space_group": "Pm-3n", "property": "relaxed structure and ground state", "method": {"name": "r²SCAN+rVV10", "program": "dft", "in_general": "The crystal is relaxed with density functional theory in a plane-wave PAW code, using r²SCAN+rVV10, with spin. That is r²SCAN, a meta-GGA functional, with the nonlocal rVV10 term for dispersion forces. DFT starts from a learned potential's guess (PET-MAD or PET-OMat) where that lies near the starting structure, and from the starting structure too where the guess goes far. A few collinear magnetic orders are tried wherever a moment survives, and the relaxation keeps the starting symmetry unless such an order lowers it. All this is at 0 K, for perfectly ordered crystals, without zero-point energy, spin–orbit coupling or a Hubbard U."}, "structure": {"cell": {"a": 4.935}, "sites": [["Mo", "6c", 0.25, 0, 0.5], ["Al", "2a", 0, 0, 0]], "relaxed_in": "r²SCAN+rVV10", "starting_structure": "a calculated one from the Materials Project", "before_relaxation": {"space_group": "Pm-3n", "cell": {"a": 4.951}, "sites": [["Mo", "6c", 0.25, 0, 0.5], ["Al", "2a", 0, 0, 0]]}}, "values": {"volume_Å3_per_atom": 15.03, "density_g_per_cm3": 8.7, "formation_energy_eV_per_atom": -0.249, "cohesive_energy_eV_per_atom": 5.69, "band_gap_eV": 0.0, "magnetic_order": "none"}, "notes_on_the_results": {"notes": ["Relaxed Mo₃Al: space group Pm-3n, 8 atoms in the primitive cell, 15.03 Å³ per atom, 8.70 g/cm³", "Neighbours: Mo has 10 Mo (2 at 2.47 and 8 at 3.02 Å) and 4 Al at 2.76 Å. Al has 12 Mo at 2.76 Å [icosahedron].", "Formation energy: −0.249 eV per atom, from bcc Mo (space group Im-3m) and fcc Al (space group Fm-3m).", "Magnetism: no moments. No lower state came from starting with parallel spins.", "Band gap (r²SCAN+rVV10): none, so it is a metal. The density of states at the Fermi level, averaged over about 0.1 eV, is 0.43 per eV per atom."]}, "run_times": {"this_calculation": ["r²SCAN+rVV10 single point, 5 runs (8 atoms): from 8 s (256 k-points, light settings) to 11 s (686 k-points) on 4 vCPUs (Intel Xeon), summing to 51 s.", "r²SCAN+rVV10 relaxation (8 atoms, 500 k-points, 5 steps): 17 s on 4 vCPUs (Intel Xeon).", "r²SCAN+rVV10 single point with band energies (8 atoms, 500 k-points, bands at 100 k-points): 19 s on 4 vCPUs (Intel Xeon).", "Together these used 5.8 vCPU-minutes."]}}